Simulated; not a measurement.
{"formula": "MgCu6Zn5", "space_group": "Cmmm", "property": "relaxed structure and formation energy", "method": {"name": "r²SCAN", "program": "dft", "known_error": "On alloys and other crystals with few anions or none in our tests, it missed measured formation enthalpies by 0.05 eV per atom and volumes by 1.5% on average. Its competing phases and elements may have used any of our builds. Put on one zero, their energies agreed within 0.13 meV per atom in nine of ten, but about one magnetic run in fifty ended in another state."}, "notes": ["The hull is built from a list of measured and predicted phases of these elements, in the same method. Most of those were relaxed by a learned potential and then loosely by DFT, which in a few left the potential's cell as it was.", "In our tests the cohesive energies of 22 transition metals missed by 0.4 eV per atom on average, and a compound carries its elements' errors in proportion.", "The states at the Fermi level are averaged over about 0.1 eV.", "A label such as Cu1 counts that element's sites, in the structure's order.", "The formation energy is relative to hcp Mg, fcc Cu and hcp Zn."], "values": {"formation_energy_eV_per_atom": -0.102, "energy_above_hull_meV_per_atom": 27, "cohesive_energy_eV_per_atom": 2.81, "band_gap_eV": 0.0, "states_at_fermi_level_per_eV_per_atom": 0.23, "unenhanced_sommerfeld_coefficient_mJ_per_K2_per_mol_of_atoms": 0.55, "density_g_per_cm3": 7.92, "volume_Å3_per_atom": 12.8, "magnetic_order": "none", "dimensions_of_bonding": 3, "is_polar": false, "nearest_neighbours_Å": {"Cu–Zn": 2.48, "Mg–Cu": 2.59}, "neighbours": {"Mg": "8 Cu (4 at 2.59 and 4 at 2.64 Å) and 6 Zn (4 at 2.92 and 2 at 2.95 Å)", "Cu1": "6 Zn (2 at 2.48, 2 at 2.52 and 2 at 2.56 Å), 2 Mg at 2.59 Å and 6 Cu (1 at 2.82, 4 at 3.01 and 1 at 3.08 Å)", "Cu2": "7 Zn at 2.50 to 2.60 Å, 1 Mg at 2.64 Å and 6 Cu at 2.83 to 3.02 Å", "Zn1": "8 Cu (4 at 2.52 and 4 at 2.60 Å), 4 Zn at 2.92 Å and 2 Mg at 2.95 Å", "Zn2": "8 Cu (2 at 2.54, 2 at 2.56 and 4 at 2.58 Å), 2 Mg at 2.92 Å and 4 Zn (2 at 2.95 and 2 at 3.00 Å)", "Zn3": "8 Cu (2 at 2.48, 2 at 2.50 and 4 at 2.53 Å) and 6 Zn (2 at 2.92, 2 at 2.95 and 2 at 3.01 Å)"}, "lowest_mixture_of_other_formulas": [{"formula": "Cu5Zn8", "space_group": "I-43m", "share_of_atoms": 0.399, "formation_energy_eV_per_atom": -0.126, "structure_is_from": "the Materials Project"}, {"formula": "Cu3Zn", "space_group": "Pm-3m", "share_of_atoms": 0.351, "formation_energy_eV_per_atom": -0.076, "structure_is_by_analogy": true}, {"formula": "MgCuZn", "space_group": "Imma", "share_of_atoms": 0.25, "formation_energy_eV_per_atom": -0.208, "structure_is_from": "the Materials Project"}], "energy_above_that_mixture_meV_per_atom": 27}, "structure": {"cell": {"a": 4.168, "b": 12.504, "c": 5.895}, "sites": [["Mg", "2a", 0, 0, 0], ["Cu", "4l", 0, 0.5, 0.2608], ["Cu", "8n", 0, 0.1732, 0.2562], ["Zn", "2d", 0, 0, 0.5], ["Zn", "4i", 0, 0.3362, 0], ["Zn", "4j", 0, 0.3369, 0.5]], "relaxed_in": "r²SCAN", "before_relaxation": {"source": "a calculated one from the Alexandria database", "space_group": "P2/m", "cell": {"a": 4.039, "b": 6.576, "c": 6.353, "beta": 107.78}, "sites": [["Mg", "1a", 0, 0, 0], ["Cu", "2j", 0.5, 0.2587, 0], ["Cu", "4o", 0.1699, 0.2564, 0.3402], ["Zn", "1b", 0, 0.5, 0], ["Zn", "2m", 0.3332, 0, 0.6648], ["Zn", "2n", 0.3353, 0.5, 0.6703]]}}, "notes_on_the_results": {"notes": ["DFT reaches this structure both by itself and after a learned potential has taken the relaxation's first steps. No distortion of lower symmetry was looked for, except any that an order of spins or orbitals brings, so the crystal may be unstable against one.", "The crystal's relaxation began in space group P2/m with 12 atoms in the primitive cell, and ended within 0.03 Å of the higher symmetry of space group Cmmm.", "Another structure of this formula, one from Alexandria in space group P2/m, lies 3 meV per atom above the crystal, which counts as a tie, and has nearly the same volume.", "No lower state came from starting with parallel spins."]}, "run_times": {"relaxation_and_ground_state": ["The learned potential PET-MAD, first guess at the structure, which DFT may not use (12 atoms): 14 s on 4 vCPUs (Intel Xeon).", "r²SCAN single point, 3 runs (12 atoms): from 15 s (192 k-points, light settings) to 18 s (60 k-points, spin-polarised) on 4 vCPUs (AMD EPYC), summing to 50 s.", "r²SCAN single point, 2 runs (12 atoms, 192 k-points, spin-polarised, light settings): 10 s each on 16 vCPUs (AMD EPYC).", "r²SCAN relaxation, 4 runs (12 atoms): from 10 s (108 k-points, 10 steps) to 24 s (576 k-points, 4 steps) on 16 vCPUs (AMD EPYC), summing to 62 s.", "r²SCAN single point with band energies (12 atoms, 320 k-points, bands at 416 k-points): 19 s on 16 vCPUs (AMD EPYC).", "Together these used 31 vCPU-minutes."]}}